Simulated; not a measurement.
{"material": "ZnSe₀.₈₇₅Te₀.₁₂₅/Ge on Ge(110)", "family": "junctions between semiconductors of different families", "design": {"substrate": "Ge", "face": "110", "first": "ZnSe0.875Te0.125", "second": "Ge"}, "junction": "ZnSe₀.₈₇₅Te₀.₁₂₅/Ge on Ge(110)", "substrate": "Ge", "face": "110", "method": "VASP. Each layer is strained to the substrate's lattice and relaxed in r²SCAN+rVV10. Its band edges are HSE06's, plus the shift that spin–orbit coupling gives the valence edge in r²SCAN. A superlattice of the two, relaxed in r²SCAN, lines them up. An alloy's conduction edge is the centre of its lowest unfolded valley. Its valence edge comes from the centre of its cell's three top levels, split again by the standard three-band formula, with its parents' calculated splitting under this strain and the cell's own strength of spin–orbit coupling.", "check_against_measurements": {"summary": "Against 14 measured junctions between families, the barrier for holes missed by 0.38 eV on average and by up to 0.75. Ten have germanium or its tin alloy as one side, six of them from one laboratory, and all ten steps came out too large in size. Only two join a III–V to a II–VI, and both came out about 0.2 eV too small. The other two, with silicon and copper chloride, came out 0.6 eV too small, and silicon-rich layers were left out of these rules after that was seen. Ten were measured on (001), where the offset depends on the interface's make-up, and all were calculated on (110). Barriers for electrons missed by 0.34 on average, their changes were no better than predicting none, and the gaps weren't scored.", "properties": {"barrier for holes": {"bar": "missed, with values 0.38 eV off on average against a bar of 0.34, though its error in a change is 0.17 where predicting no change has 0.49", "least_change_taken_as_resolved": "0.65 eV"}}, "failed": {"barrier for electrons": "an error in a change of 0.34 eV, against a bar of 0.17 and 0.33 for predicting no change"}}, "limits": "The atoms are at rest and the interfaces abrupt. Each layer is taken as coherent and uniform, whether or not it could be grown so. This method's gaps are mostly too small, by up to about 0.3 eV in cubic III–V compounds, 0.5 in cubic II–VI ones and 0.9 in ZnO, so it can close a narrow gap that is really open. Real interfaces between families mix and dope each other, which is left out. Against the centre of the top levels in cells of 256 atoms, in r²SCAN without spin–orbit coupling, an alloy's valence edge was mostly within 0.04 eV, but up to 0.12 too low in alloys of very unlike anions, whose highest, partly localised level lay up to 0.18 above it. The small cell also mixes the valleys, so the conduction edge can lie 0.3 eV above the cell's lowest level, and is then uncertain by about 0.1.", "definition": "A barrier is the step in energy that a carrier meets in passing from the first layer into the second, as the mean of the superlattice's two interfaces. For electrons it is the second layer's conduction edge less the first's, and for holes the first layer's valence edge less the second's.", "barriers_eV": {"HSE06": {"electrons": -0.088, "holes": -1.331}, "HSE06 with spin–orbit coupling": {"electrons": -0.088, "holes": -1.278}}, "alignment_as_calculated": "of type I, with both carriers in the second layer, though its smaller barrier is near enough to zero for the method's error to change the type", "first_layer": {"material": "ZnSe0.875Te0.125", "cell": "one special quasirandom structure of 32 atoms", "unstrained_a_by_Vegards_law_A": 5.702, "mean_strain_in_plane_percent": -0.91, "strain_along_growth_axis_percent": 0.72, "mean_tensile_stress_in_plane_GPa": -1.2, "mean_bond_lengths_A": {"Zn–Se": 2.445, "Zn–Te": 2.575}, "band_gap_eV": {"HSE06": 2.231, "HSE06 with spin–orbit coupling": 2.082}, "HSE06_valleys_above_conduction_edge_eV": {"Γ": [0.0], "L": [1.2, 1.19, 1.06, 1.05], "X": [1.32, 1.32, 1.24], "Δ": [1.43, 1.42, 1.34]}, "splitting_of_top_two_valence_bands_from_its_parents_under_this_strain_eV": 0.063, "small_cells_own_highest_level_above_the_valence_edge_eV": 0.014, "structure_before_relaxing": {"cell_A": [[7.99, 0.0, 0.0], [0.0, 11.3, 0.0], [0.0, 0.0, 8.108]], "symbols": ["Zn", "Se", "Zn", "Se", "Zn", "Se", "Zn", "Se", "Zn", "Se", "Zn", "Se", "Zn", "Se", "Zn", "Se", "Zn", "Se", "Zn", "Se", "Zn", "Te", "Zn", "Se", "Zn", "Se", "Zn", "Se", "Zn", "Se", "Zn", "Te"], "positions_A": [[0.0, 0.0, 1.014], [0.0, 1.412, 3.041], [1.998, 2.825, 3.041], [1.998, 4.238, 1.014], [0.0, 0.0, 5.068], [0.0, 1.412, 7.095], [1.998, 2.825, 7.095], [1.998, 4.238, 5.068], [0.0, 5.65, 1.014], [0.0, 7.062, 3.041], [1.998, 8.475, 3.041], [1.998, 9.888, 1.014], [0.0, 5.65, 5.068], [0.0, 7.062, 7.095], [1.998, 8.475, 7.095], [1.998, 9.888, 5.068], [3.995, 0.0, 1.014], [3.995, 1.412, 3.041], [5.993, 2.825, 3.041], [5.993, 4.238, 1.014], [3.995, 0.0, 5.068], [3.995, 1.412, 7.095], [5.993, 2.825, 7.095], [5.993, 4.238, 5.068], [3.995, 5.65, 1.014], [3.995, 7.062, 3.041], [5.993, 8.475, 3.041], [5.993, 9.888, 1.014], [3.995, 5.65, 5.068], [3.995, 7.062, 7.095], [5.993, 8.475, 7.095], [5.993, 9.888, 5.068]]}, "structure_after_relaxing": {"cell_A": [[7.99, 0.0, 0.0], [0.0, 11.3, 0.0], [0.0, 0.0, 8.122]], "symbols": ["Zn", "Se", "Zn", "Se", "Zn", "Se", "Zn", "Se", "Zn", "Se", "Zn", "Se", "Zn", "Se", "Zn", "Se", "Zn", "Se", "Zn", "Se", "Zn", "Te", "Zn", "Se", "Zn", "Se", "Zn", "Se", "Zn", "Se", "Zn", "Te"], "positions_A": [[0.008, 0.005, 1.02], [0.016, 1.432, 3.028], [1.992, 2.859, 3.038], [1.984, 4.257, 1.035], [0.087, 0.091, 5.075], [0.015, 1.432, 7.127], [1.91, 2.943, 7.115], [1.983, 4.263, 5.058], [0.012, 5.656, 1.023], [0.022, 7.022, 3.031], [1.986, 8.456, 3.042], [1.98, 9.85, 1.03], [-0.001, 5.68, 5.068], [0.017, 7.03, 7.122], [1.998, 8.476, 7.111], [1.974, 9.847, 5.062], [3.991, -0.074, 1.103], [3.982, 1.442, 3.022], [6.002, 2.836, 3.046], [6.006, 4.258, 1.034], [3.9, 0.009, 4.978], [3.983, 1.43, 7.122], [6.082, 2.92, 7.106], [6.008, 4.26, 5.057], [3.983, 5.637, 1.016], [3.976, 7.025, 3.032], [6.006, 8.371, 2.957], [6.013, 9.856, 1.032], [3.996, 5.656, 5.077], [3.975, 7.025, 7.122], [5.989, 8.399, 7.198], [6.01, 9.851, 5.063]]}}, "second_layer": {"material": "Ge", "cell": "four atoms", "unstrained_a_by_Vegards_law_A": 5.65, "mean_strain_in_plane_percent": 0.0, "strain_along_growth_axis_percent": -0.0, "mean_tensile_stress_in_plane_GPa": -0.1, "mean_bond_lengths_A": {"Ge–Ge": 2.447}, "band_gap_eV": {"HSE06": 0.812, "HSE06 with spin–orbit coupling": 0.716}, "HSE06_valleys_above_conduction_edge_eV": {"L": [-0.0, -0.0, 0.0, 0.0], "Γ": [0.09], "Δ": [0.24, 0.24, 0.24], "X": [0.44, 0.44, 0.44]}, "r2SCAN_splitting_of_top_two_valence_bands_eV": 0.0, "structure_before_relaxing": {"cell_A": [[3.995, 0.0, 0.0], [0.0, 5.65, 0.0], [0.0, 0.0, 3.995]], "symbols": ["Ge", "Ge", "Ge", "Ge"], "positions_A": [[0.0, 0.0, 0.999], [0.0, 1.412, 2.996], [1.998, 2.825, 2.996], [1.998, 4.238, 0.999]]}, "structure_after_relaxing": {"cell_A": [[3.995, 0.0, 0.0], [0.0, 5.65, 0.0], [0.0, 0.0, 3.995]], "symbols": ["Ge", "Ge", "Ge", "Ge"], "positions_A": [[0.0, 0.0, 0.999], [0.0, 1.412, 2.996], [1.998, 2.825, 2.996], [1.998, 4.238, 0.999]]}}, "superlattice_before_relaxing": {"cell_A": [[7.99, 0.0, 0.0], [0.0, 11.3, 0.0], [0.0, 0.0, 32.224]], "symbols": ["Zn", "Se", "Zn", "Se", "Zn", "Se", "Zn", "Se", "Zn", "Se", "Zn", "Se", "Zn", "Se", "Zn", "Se", "Zn", "Se", "Zn", "Se", "Zn", "Te", "Zn", "Se", "Zn", "Se", "Zn", "Se", "Zn", "Se", "Zn", "Te", "Zn", "Se", "Zn", "Se", "Zn", "Se", "Zn", "Se", "Zn", "Se", "Zn", "Se", "Zn", "Se", "Zn", "Se", "Zn", "Se", "Zn", "Se", "Zn", "Te", "Zn", "Se", "Zn", "Se", "Zn", "Se", "Zn", "Se", "Zn", "Te", "Ge", "Ge", "Ge", "Ge", "Ge", "Ge", "Ge", "Ge", "Ge", "Ge", "Ge", "Ge", "Ge", "Ge", "Ge", "Ge", "Ge", "Ge", "Ge", "Ge", "Ge", "Ge", "Ge", "Ge", "Ge", "Ge", "Ge", "Ge", "Ge", "Ge", "Ge", "Ge", "Ge", "Ge", "Ge", "Ge", "Ge", "Ge", "Ge", "Ge", "Ge", "Ge", "Ge", "Ge", "Ge", "Ge", "Ge", "Ge", "Ge", "Ge", "Ge", "Ge", "Ge", "Ge", "Ge", "Ge", "Ge", "Ge", "Ge", "Ge", "Ge", "Ge", "Ge", "Ge"], "positions_A": [[0.008, 0.005, 1.02], [0.016, 1.432, 3.028], [1.992, 2.859, 3.038], [1.984, 4.257, 1.035], [0.087, 0.091, 5.075], [0.015, 1.432, 7.127], [1.91, 2.943, 7.115], [1.983, 4.263, 5.058], [0.012, 5.656, 1.023], [0.022, 7.022, 3.031], [1.986, 8.456, 3.042], [1.98, 9.85, 1.03], [7.989, 5.68, 5.068], [0.017, 7.03, 7.122], [1.998, 8.476, 7.111], [1.974, 9.847, 5.062], [3.991, 11.226, 1.103], [3.982, 1.442, 3.022], [6.002, 2.836, 3.046], [6.006, 4.258, 1.034], [3.9, 0.009, 4.978], [3.983, 1.43, 7.122], [6.082, 2.92, 7.106], [6.008, 4.26, 5.057], [3.983, 5.637, 1.016], [3.976, 7.025, 3.032], [6.006, 8.371, 2.957], [6.013, 9.856, 1.032], [3.996, 5.656, 5.077], [3.975, 7.025, 7.122], [5.989, 8.399, 7.198], [6.01, 9.851, 5.063], [0.008, 0.005, 9.142], [0.016, 1.432, 11.15], [1.992, 2.859, 11.159], [1.984, 4.257, 9.157], [0.087, 0.091, 13.197], [0.015, 1.432, 15.248], [1.91, 2.943, 15.237], [1.983, 4.263, 13.18], [0.012, 5.656, 9.145], [0.022, 7.022, 11.153], [1.986, 8.456, 11.164], [1.98, 9.85, 9.152], [7.989, 5.68, 13.19], [0.017, 7.03, 15.244], [1.998, 8.476, 15.233], [1.974, 9.847, 13.184], [3.991, 11.226, 9.225], [3.982, 1.442, 11.144], [6.002, 2.836, 11.168], [6.006, 4.258, 9.156], [3.9, 0.009, 13.1], [3.983, 1.43, 15.244], [6.082, 2.92, 15.227], [6.008, 4.26, 13.179], [3.983, 5.637, 9.137], [3.976, 7.025, 11.154], [6.006, 8.371, 11.079], [6.013, 9.856, 9.154], [3.996, 5.656, 13.199], [3.975, 7.025, 15.243], [5.989, 8.399, 15.32], [6.01, 9.851, 13.185], [7.99, 0.0, 17.243], [7.99, 1.412, 19.24], [1.998, 2.825, 19.24], [1.998, 4.238, 17.243], [7.99, 0.0, 21.238], [7.99, 1.412, 23.235], [1.998, 2.825, 23.235], [1.998, 4.238, 21.238], [7.99, 0.0, 25.233], [7.99, 1.412, 27.23], [1.998, 2.825, 27.23], [1.998, 4.238, 25.233], [7.99, 0.0, 29.228], [7.99, 1.412, 31.226], [1.998, 2.825, 31.226], [1.998, 4.238, 29.228], [7.99, 5.65, 17.243], [7.99, 7.062, 19.24], [1.998, 8.475, 19.24], [1.998, 9.888, 17.243], [7.99, 5.65, 21.238], [7.99, 7.062, 23.235], [1.998, 8.475, 23.235], [1.998, 9.888, 21.238], [7.99, 5.65, 25.233], [7.99, 7.062, 27.23], [1.998, 8.475, 27.23], [1.998, 9.888, 25.233], [7.99, 5.65, 29.228], [7.99, 7.062, 31.226], [1.998, 8.475, 31.226], [1.998, 9.888, 29.228], [3.995, 0.0, 17.243], [3.995, 1.412, 19.24], [5.993, 2.825, 19.24], [5.993, 4.238, 17.243], [3.995, 0.0, 21.238], [3.995, 1.412, 23.235], [5.993, 2.825, 23.235], [5.993, 4.238, 21.238], [3.995, 0.0, 25.233], [3.995, 1.412, 27.23], [5.993, 2.825, 27.23], [5.993, 4.238, 25.233], [3.995, 0.0, 29.228], [3.995, 1.412, 31.226], [5.993, 2.825, 31.226], [5.993, 4.238, 29.228], [3.995, 5.65, 17.243], [3.995, 7.062, 19.24], [5.993, 8.475, 19.24], [5.993, 9.888, 17.243], [3.995, 5.65, 21.238], [3.995, 7.062, 23.235], [5.993, 8.475, 23.235], [5.993, 9.888, 21.238], [3.995, 5.65, 25.233], [3.995, 7.062, 27.23], [5.993, 8.475, 27.23], [5.993, 9.888, 25.233], [3.995, 5.65, 29.228], [3.995, 7.062, 31.226], [5.993, 8.475, 31.226], [5.993, 9.888, 29.228]]}, "superlattice_after_relaxing": {"cell_A": [[7.99, 0.0, 0.0], [0.0, 11.3, 0.0], [0.0, 0.0, 32.224]], "symbols": ["Zn", "Se", "Zn", "Se", "Zn", "Se", "Zn", "Se", "Zn", "Se", "Zn", "Se", "Zn", "Se", "Zn", "Se", "Zn", "Se", "Zn", "Se", "Zn", "Te", "Zn", "Se", "Zn", "Se", "Zn", "Se", "Zn", "Se", "Zn", "Te", "Zn", "Se", "Zn", "Se", "Zn", "Se", "Zn", "Se", "Zn", "Se", "Zn", "Se", "Zn", "Se", "Zn", "Se", "Zn", "Se", "Zn", "Se", "Zn", "Te", "Zn", "Se", "Zn", "Se", "Zn", "Se", "Zn", "Se", "Zn", "Te", "Ge", "Ge", "Ge", "Ge", "Ge", "Ge", "Ge", "Ge", "Ge", "Ge", "Ge", "Ge", "Ge", "Ge", "Ge", "Ge", "Ge", "Ge", "Ge", "Ge", "Ge", "Ge", "Ge", "Ge", "Ge", "Ge", "Ge", "Ge", "Ge", "Ge", "Ge", "Ge", "Ge", "Ge", "Ge", "Ge", "Ge", "Ge", "Ge", "Ge", "Ge", "Ge", "Ge", "Ge", "Ge", "Ge", "Ge", "Ge", "Ge", "Ge", "Ge", "Ge", "Ge", "Ge", "Ge", "Ge", "Ge", "Ge", "Ge", "Ge", "Ge", "Ge", "Ge", "Ge"], "positions_A": [[0.012, -0.02, 0.982], [0.03, 1.294, 3.075], [2.005, 2.711, 3.034], [2.007, 4.136, 1.02], [0.092, -0.055, 5.096], [0.019, 1.292, 7.13], [1.92, 2.796, 7.095], [1.996, 4.126, 5.046], [0.013, 5.598, 0.935], [0.036, 6.861, 3.033], [2.001, 8.299, 3.031], [2.006, 9.79, 1.059], [8.005, 5.548, 5.08], [0.028, 6.899, 7.121], [2.013, 8.34, 7.094], [1.98, 9.701, 5.044], [4.002, 11.275, 0.951], [3.99, 1.3, 3.026], [6.011, 2.677, 3.071], [5.999, 4.13, 1.055], [3.909, -0.14, 4.969], [3.99, 1.28, 7.112], [6.082, 2.776, 7.094], [6.022, 4.125, 5.055], [3.999, 5.61, 0.95], [3.984, 6.868, 3.06], [6.013, 8.204, 2.909], [6.001, 9.783, 1.021], [4.011, 5.517, 5.096], [3.986, 6.89, 7.125], [5.997, 8.266, 7.16], [6.019, 9.702, 5.013], [0.019, -0.136, 9.13], [0.016, 1.288, 11.134], [1.992, 2.712, 11.123], [1.988, 4.114, 9.13], [0.083, -0.075, 13.163], [0.013, 1.34, 15.193], [1.892, 2.932, 15.278], [1.982, 4.114, 13.128], [0.018, 5.518, 9.134], [0.021, 6.882, 11.143], [1.986, 8.313, 11.126], [1.99, 9.712, 9.127], [7.987, 5.524, 13.173], [0.008, 6.945, 15.219], [1.992, 8.463, 15.276], [1.974, 9.699, 13.131], [4.001, 11.087, 9.221], [3.987, 1.298, 11.142], [6.008, 2.696, 11.128], [6.01, 4.12, 9.13], [3.904, -0.156, 13.087], [3.978, 1.373, 15.19], [6.092, 2.905, 15.255], [6.005, 4.114, 13.121], [3.985, 5.497, 9.13], [3.978, 6.887, 11.14], [6.008, 8.235, 11.036], [6.021, 9.718, 9.118], [3.994, 5.499, 13.169], [3.968, 6.936, 15.199], [5.977, 8.368, 15.39], [6.008, 9.691, 13.153], [7.983, 0.025, 17.331], [7.978, 1.575, 19.235], [1.989, 2.98, 19.253], [1.967, 4.313, 17.209], [7.981, 0.147, 21.236], [7.984, 1.563, 23.236], [1.99, 2.974, 23.263], [1.992, 4.374, 21.259], [7.984, 0.146, 25.233], [7.987, 1.557, 27.23], [1.994, 2.969, 27.252], [1.991, 4.387, 25.257], [7.989, 0.163, 29.235], [7.991, 1.445, 31.312], [2.001, 2.833, 31.131], [1.997, 4.399, 29.245], [7.985, 5.714, 17.39], [7.978, 7.249, 19.284], [1.984, 8.642, 19.268], [1.982, 9.911, 17.185], [7.982, 5.782, 21.245], [7.983, 7.206, 23.238], [1.989, 8.621, 23.258], [1.993, 10.04, 21.267], [7.985, 5.798, 25.236], [7.988, 7.205, 27.231], [1.994, 8.618, 27.259], [1.991, 10.033, 25.259], [7.992, 5.813, 29.233], [7.989, 7.104, 31.302], [2.0, 8.497, 31.148], [1.997, 10.053, 29.251], [3.987, -0.027, 17.418], [3.988, 1.569, 19.268], [5.982, 2.988, 19.241], [6.009, 4.31, 17.183], [3.986, 0.157, 21.266], [3.986, 1.565, 23.257], [5.985, 2.973, 23.26], [5.981, 4.375, 21.255], [3.99, 0.143, 25.241], [3.991, 1.558, 27.229], [5.989, 2.97, 27.257], [5.988, 4.387, 25.257], [3.996, 0.163, 29.226], [4.001, 1.446, 31.295], [5.996, 2.844, 31.147], [5.993, 4.403, 29.252], [3.985, 5.673, 17.345], [3.989, 7.236, 19.24], [5.988, 8.65, 19.299], [5.993, 9.904, 17.218], [3.986, 5.793, 21.229], [3.987, 7.208, 23.232], [5.986, 8.619, 23.268], [5.98, 10.044, 21.29], [3.989, 5.797, 25.231], [3.991, 7.206, 27.229], [5.99, 8.616, 27.253], [5.988, 10.032, 25.26], [3.993, 5.813, 29.235], [4.002, 7.104, 31.306], [5.996, 8.501, 31.122], [5.992, 10.054, 29.234]]}, "run_times": ["r²SCAN+rVV10 relaxation of a strained layer in VASP, 2 runs (4 to 32 atoms): 65 to 1,372 s each on 16 vCPUs (AMD EPYC, Intel Xeon).", "r²SCAN and HSE06 levels of a strained layer in VASP, 2 runs (4 to 32 atoms): 246 to 1,614 s each on 16 vCPUs (Intel Xeon).", "r²SCAN levels of a strained layer, without and with spin–orbit coupling, in VASP, 2 runs (4 to 32 atoms): 62 to 550 s each on 16 vCPUs (AMD EPYC, Intel Xeon).", "r²SCAN relaxation of the superlattice in VASP (128 atoms): 3,904 s on 60 vCPUs (AMD EPYC)."]}